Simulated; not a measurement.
{"title": "Sn in place of Si, by its depth in H-covered 4H-SiC(11-20)", "sort": "surface segregation", "process": "epitaxy on 4H-SiC from the vapour, or its doping, pretreatment or contamination", "equation": "Sn (deep) + Si (shallow) → Sn (shallow) + Si (deep)", "surface": "H-covered 4H-SiC(11-20): the unreconstructed a-plane. Each dangling bond bears H.", "series": [{"series": "surface segregation, as the dopant changes (its sublattice: Si sites; crystal: 4H-SiC; face: (11-20); cover: H)", "what_changes": "the dopant", "here": "Sn"}, {"series": "surface segregation, as the face changes (dopant: Sn; its sublattice: Si sites; crystal: 4H-SiC; cover: H)", "what_changes": "the face", "here": "(11-20)"}], "method": {"slab": "The slab has 8 atomic layers, and was built at the bulk's r²SCAN+rVV10 lattice constants. Its lowest layer is held, as is the underside's ending of H. The top's reconstruction and cover were chosen, and weren't tested against others. The dopant was relaxed from the lattice's sites. No other form, such as an interstitial, was searched for. For this record DFT relaxed all but the 32 held atoms of the slab's 160 (SnSi₆₃C₆₄H₃₂), in a periodic cell of 10.65 by 10.07 Å at 90° (1.07 nm²) that is 25 Å high. Any DFT that went into making the slab beforehand, as for its lattice constants, was done in our DFT code, another plane-wave PAW code.", "dft": "Plane-wave PAW DFT in VASP 6.6.1, with a cutoff of 500 eV, a 2×2 mesh of k-points shifted from Γ by 0.5 and 0.5 of a step, Gaussian smearing of 0.02 eV and a dipole correction. The PAW datasets are VASP's C_GW_new, H_GW, Si and Sn_d, whose projectors are applied in real space on slabs. Structures were converged on r²SCAN+rVV10's own forces, to 0.03 eV/Å unless a doubt says otherwise, by our optimiser, in which a learned potential only chooses the next point. Each energy is then a single point from a fresh start, with its total moment held at a whole number. Where a closed shell on a slab had orbitals that polarise easily, or a narrow gap, a start with opposed moments was tried too, and a triplet if that won, if the gap was narrow or, in r²SCAN+rVV10, if one atom had filled and empty levels close together. A molecule with a small gap was tried at other total moments. Other methods began from r²SCAN+rVV10's moments, and on a slab kept an open shell's total. The lowest state is given, and that search can miss a lower one. The values in HSE06-D3(BJ), rev-vdW-DF2 and RPBE are such single points on r²SCAN+rVV10's structures, and not those methods' own minima or saddles. RPBE has no dispersion term, so can put a state that dispersion binds, as it does a large adsorbed molecule, far too high. Short launches in RPBE start each run, seed its spins, and print the charges of r²SCAN+rVV10's orbitals, which they then hold still. Their energies and forces, of which VASP can warn, aren't used.", "search": "Each slab was relaxed by DFT from the built lattice, with no search for rebuilt forms, so a lower form may exist."}, "known_errors": ["This sort of step missed our check against measurements. Against 6 measured segregation enthalpies on Si(001) and Ge(001), r²SCAN+rVV10 was off by 0.29 eV on average (53% of their mean size), and too low in 4. On the same structures the error was 0.30 eV (53%) in HSE06-D3(BJ), 0.26 eV (47%) in rev-vdW-DF2, 0.28 eV (51%) in RPBE. Of 9 differences over 0.3 eV between those cases, r²SCAN+rVV10 had the right sign in 8, and was off by 0.39 eV (72%) on average. The references are all one laboratory's, from growth that may not have reached equilibrium, and no compound was checked. These checks, and any counts of repeated searches, are from calculations in our DFT code, another code. On our DFT code's structures for 81 cases, VASP's barriers and energies differed from that code's by a mean 0.016 eV in r²SCAN+rVV10 (1.4% of their mean size), by 0.009 eV or less in HSE06-D3(BJ) and RPBE (under 1%), and by 0.031 eV in rev-vdW-DF2 (3%). In the 38 quickest of 64 cases that were repeated whole, r²SCAN+rVV10's values differed by a median 0.013 eV (1%). But three of those searches ended with another path or site, and had values up to fourfold, or 1.5 eV, apart.", "In our DFT code, a finer k-mesh moved barriers and reaction energies by under 0.01 eV on average (under 1%), and by 0.17 eV at most.", "Segregation energies can depend more on the k-mesh than that average, where the dopant gives a carrier. A dopant can also give its carrier to the surface's own states, and its energy then needn't have levelled off by the deep reference's layer. Those tests were in our DFT code.", "Energies are electronic ones, extrapolated to no smearing, with no zero-point, thermal or entropy terms and no spin–orbit coupling. They hold for this slab and coverage, and the slab's size wasn't varied for this case."], "values": [{"quantity": "segregation energy to the top atomic layer", "definition": "The neutral slab's energy with the Sn atom there, less that with it in the fifth atomic layer, so it's negative where the shallower site is favoured. There is one Sn atom to 107 Å² of the face, so neither state is the dilute bulk's. Where a layer has several such sites, the lowest counts. In a covered site the Sn atom starts bonded to that site's H.", "eV": {"r²SCAN+rVV10": -0.77, "HSE06-D3(BJ)": -0.7, "rev-vdW-DF2": -0.8, "RPBE": -0.81}, "agreement": "The slab's 3 methods with dispersion agree on the sign, and span 0.10 eV, or 13% of r²SCAN+rVV10's value. RPBE, without dispersion, has the same sign as r²SCAN+rVV10."}, {"quantity": "segregation energy to the second atomic layer", "definition": "As for the value before, at this site.", "eV": {"r²SCAN+rVV10": -0.22, "HSE06-D3(BJ)": -0.19, "rev-vdW-DF2": -0.22, "RPBE": -0.22}, "agreement": "The slab's 3 methods with dispersion agree on the sign, and span 0.03 eV, or 14% of r²SCAN+rVV10's value. RPBE, without dispersion, has the same sign as r²SCAN+rVV10."}, {"quantity": "segregation energy to the third atomic layer", "definition": "As for the value before, at this site.", "eV": {"r²SCAN+rVV10": -0.07, "HSE06-D3(BJ)": -0.05, "rev-vdW-DF2": -0.06, "RPBE": -0.06}, "agreement": "The slab's 3 methods with dispersion agree on the sign, and span 0.02 eV. RPBE, without dispersion, has the same sign as r²SCAN+rVV10."}, {"quantity": "segregation energy to the fourth atomic layer", "definition": "As for the value before, at this site.", "eV": {"r²SCAN+rVV10": -0.01, "HSE06-D3(BJ)": -0.01, "rev-vdW-DF2": -0.01, "RPBE": 0.0}, "agreement": "The slab's 3 methods with dispersion agree on the sign, and span 0.00 eV."}], "notes": ["HSE06-D3(BJ)'s exact exchange is on VASP's coarser grid (PRECFOCK = Fast). "], "states": {"about": "All of these are r²SCAN+rVV10's, unless a key names another method. An atom's number is its place in the cell, and a bonded neighbour is any atom within about 1.3 times the sum of the covalent radii, which at a saddle can be a mere contact. A slab's gap and edges are those of the whole thin slab at its k-points, surface states and underside included, so they aren't the material's own. Those points omit Γ, so they can overstate even the slab's gap, and serve only to compare states. The dipole is the whole cell's, and is positive where its positive end is on top. Bader's charges are left out where their basins were doubtful, and on a slab with covalent bonds between like atoms, where their signs can mislead. Hirshfeld's are on another scale, and are usually several times smaller. ", "each": [{"state": "Sn in the top atomic layer", "formula": "SnSi₆₃C₆₄H₃₂", "forms_relaxed_by_dft": 2, "bonded_neighbours_Å": {"Sn9": "H159 1.71, C11 2.11, C8 2.12, C23 2.16, Si25 3.19, Si6 3.19, Si14 3.20, Si21 3.22"}, "hirshfeld_charges_e": {"Sn9": 0.47}, "gap_eV": {"r²SCAN+rVV10": 3.53, "HSE06-D3(BJ)": 4.12}, "band_edges_from_the_vacuum_eV": {"r²SCAN+rVV10": {"highest_filled": -5.37, "lowest_empty": -1.84}, "HSE06-D3(BJ)": {"highest_filled": -5.74, "lowest_empty": -1.62}}, "dipole_e_Å": 0.05, "positions_Å": "Si6 6.27 2.49 17.95; C8 6.35 4.33 18.00; Sn9 4.36 5.03 18.26; C11 4.43 7.12 18.00; Si14 6.22 7.60 17.96; Si21 3.55 2.51 16.41; C23 3.49 4.37 16.39; Si25 1.76 5.03 16.40; H159 3.60 4.47 19.69"}, {"state": "Sn in the second atomic layer", "formula": "SnSi₆₃C₆₄H₃₂", "forms_relaxed_by_dft": 2, "bonded_neighbours_Å": {"Sn25": "C23 2.10, C27 2.10, C39 2.12, C7 2.13, 10 Si at 3.10 to 3.20"}, "hirshfeld_charges_e": {"Sn25": 0.47}, "gap_eV": {"r²SCAN+rVV10": 3.53, "HSE06-D3(BJ)": 4.12}, "band_edges_from_the_vacuum_eV": {"r²SCAN+rVV10": {"highest_filled": -5.4, "lowest_empty": -1.87}, "HSE06-D3(BJ)": {"highest_filled": -5.78, "lowest_empty": -1.66}}, "dipole_e_Å": 0.03, "positions_Å": "Si5 0.85 2.44 18.03; C7 0.67 4.27 18.25; Si9 4.53 5.04 17.98; Si10 -0.99 5.06 18.04; Si13 0.87 7.63 17.98; Si21 3.59 2.50 16.44; C23 3.73 4.34 16.46; Sn25 1.74 5.01 16.56; C27 1.77 7.11 16.45; Si29 3.57 7.60 16.44; Si37 0.88 2.49 14.87; C39 0.81 4.35 14.78; Si41 4.47 5.03 14.89; Si42 -0.91 5.03 14.87; Si45 0.88 7.59 14.89"}, {"state": "Sn in the third atomic layer", "formula": "SnSi₆₃C₆₄H₃₂", "forms_relaxed_by_dft": 2, "bonded_neighbours_Å": {"Sn41": "C40 2.09, C55 2.09, C43 2.10, C23 2.11, 12 Si at 3.11 to 3.15"}, "hirshfeld_charges_e": {"Sn41": 0.46}, "gap_eV": {"r²SCAN+rVV10": 3.5, "HSE06-D3(BJ)": 4.1}, "band_edges_from_the_vacuum_eV": {"r²SCAN+rVV10": {"highest_filled": -5.44, "lowest_empty": -1.93}, "HSE06-D3(BJ)": {"highest_filled": -5.82, "lowest_empty": -1.72}}, "dipole_e_Å": 0.0, "positions_Å": "Si9 4.45 5.06 18.07; Si21 3.54 2.49 16.50; C23 3.46 4.34 16.67; Si25 1.75 5.03 16.50; Si26 7.16 5.03 16.45; Si29 3.54 7.60 16.46; Si38 6.26 2.49 14.90; C40 6.40 4.34 14.90; Sn41 4.43 5.03 14.93; C43 4.44 7.13 14.90; Si46 6.24 7.60 14.90; Si53 3.54 2.49 13.34; C55 3.47 4.34 13.21; Si57 1.75 5.03 13.33; Si58 7.15 5.03 13.35; Si61 3.55 7.60 13.35; Si73 4.43 5.03 11.78"}, {"state": "Sn in the fourth atomic layer", "formula": "SnSi₆₃C₆₄H₃₂", "forms_relaxed_by_dft": 2, "bonded_neighbours_Å": {"Sn57": "C55 2.09, C71 2.09, C39 2.09, C59 2.09, 12 Si at 3.12 to 3.14"}, "hirshfeld_charges_e": {"Sn57": 0.45}, "gap_eV": {"r²SCAN+rVV10": 3.5, "HSE06-D3(BJ)": 4.1}, "band_edges_from_the_vacuum_eV": {"r²SCAN+rVV10": {"highest_filled": -5.41, "lowest_empty": -1.91}, "HSE06-D3(BJ)": {"highest_filled": -5.79, "lowest_empty": -1.7}}, "dipole_e_Å": 0.01, "positions_Å": "Si25 1.77 5.03 16.52; Si37 0.87 2.49 14.95; C39 0.80 4.34 15.09; Si41 4.49 5.03 14.92; Si42 -0.92 5.03 14.96; Si45 0.88 7.60 14.93; Si53 3.59 2.49 13.37; C55 3.75 4.34 13.37; Sn57 1.78 5.04 13.38; C59 1.78 7.13 13.37; Si61 3.57 7.60 13.37; Si69 0.88 2.49 11.80; C71 0.80 4.34 11.67; Si73 4.49 5.03 11.81; Si74 -0.91 5.03 11.79; Si77 0.88 7.60 11.81; Si89 1.77 5.03 10.25"}, {"state": "Sn in the fifth atomic layer", "formula": "SnSi₆₃C₆₄H₃₂", "forms_relaxed_by_dft": 2, "bonded_neighbours_Å": {"Sn73": "C87 2.09, C72 2.09, C55 2.09, C75 2.09, 12 Si at 3.12 to 3.14"}, "hirshfeld_charges_e": {"Sn73": 0.45}, "gap_eV": {"r²SCAN+rVV10": 3.5, "HSE06-D3(BJ)": 4.1}, "band_edges_from_the_vacuum_eV": {"r²SCAN+rVV10": {"highest_filled": -5.42, "lowest_empty": -1.91}, "HSE06-D3(BJ)": {"highest_filled": -5.8, "lowest_empty": -1.7}}, "dipole_e_Å": 0.0, "positions_Å": "Si41 4.43 5.03 14.98; Si53 3.54 2.49 13.41; C55 3.46 4.34 13.55; Si57 1.75 5.03 13.42; Si58 7.15 5.03 13.39; Si61 3.54 7.60 13.39; Si70 6.26 2.49 11.83; C72 6.41 4.34 11.83; Sn73 4.44 5.04 11.84; C75 4.44 7.13 11.83; Si78 6.24 7.60 11.83; Si85 3.54 2.49 10.26; C87 3.47 4.34 10.13; Si89 1.75 5.03 10.26; Si90 7.16 5.03 10.28; Si93 3.54 7.60 10.27; Si105 4.44 5.04 8.72"}]}, "run_times": ["r²SCAN+rVV10 relaxation in VASP, with the learned potential PET-MAD choosing the steps, 10 runs (160 atoms): 427 to 798 s each on 32 vCPUs (AMD EPYC, Intel Xeon).", "r²SCAN+rVV10 single point in VASP, after a rough start in RPBE, 10 runs (160 atoms): 362 to 499 s each on 32 vCPUs (AMD EPYC, Intel Xeon).", "rev-vdW-DF2 single point in VASP, after a rough start in RPBE, 5 runs (160 atoms): 328 to 796 s each on 16 vCPUs (AMD EPYC, Intel Xeon).", "RPBE single point in VASP, after a rough start in RPBE, 5 runs (160 atoms): 270 to 347 s each on 16 vCPUs (AMD EPYC, Intel Xeon).", "HSE06-D3(BJ) single point in VASP, after a rough start in RPBE, 5 runs (160 atoms): 1,694 to 3,005 s each on 32 vCPUs (AMD EPYC)."]}